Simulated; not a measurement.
{"formula": "Li2CePrO2Se2", "space_group": "P4mm", "property": "band gap", "method": {"name": "HSE06, without phonons or spin–orbit coupling", "program": "our DFT code", "known_error": "We have no test on such magnets, and in our tests on 44 magnetic insulators of 3d metals HSE06 missed the measured gap by 0.7 eV on average."}, "notes": ["Whether the gap is direct is judged in the zone of the magnetic cell, which is 4 times as large as the crystal's primitive cell and folds its bands.", "Real 4f levels can lie within the gap, and absorb light below it.", "The remaining notes are on the crystal's structure and ground state.", "Pr is calculated as trivalent, with its 4f electrons held in the core, so their moment and levels are left out. Its PAW file is pslibrary's, regenerated with an added f projector that was set by agreement with VASP.", "r²SCAN can choose the wrong magnetic order, or give one to a crystal that really has none."], "caution": "The crystal's structure or ground state is in some doubt; see the notes after the results.", "structure": {"cell": {"a": 4.056, "c": 9.045}, "sites": [["Li", "2c", 0.5, 0, 0], ["Ce", "1a", 0, 0, 0.3671], ["Pr", "1b", 0.5, 0.5, 0.6326], ["O", "2c", 0.5, 0, 0.4977], ["Se", "1a", 0, 0, 0.8263], ["Se", "1b", 0.5, 0.5, 0.1691]], "relaxed_in": "r²SCAN", "starting_structure": "a calculated one from the Open Quantum Materials Database"}, "values": {"band_gap_eV": 2.77, "gap_type": "direct", "least_direct_gap_eV": 2.77}, "ground_state": {"method": "r²SCAN", "program": "our DFT code", "energy_above_hull_meV_per_atom": 0, "band_gap_eV": 0.8, "magnetic_order_without_the_4f_moments_of_Pr": "antiferromagnetic", "kind_of_order_is_decided_in_this_method": false}, "notes_on_the_results": {"notes": ["The remaining notes are on the crystal's structure and ground state.", "r²SCAN leaves the 4f electron of trivalent Ce at the Fermi level, which can make an insulator a metal. A partly filled 4f shell has several states in r²SCAN, and a calculation can end in one that is up to 0.1 eV per atom above the lowest. Pr's filled 4f level can really lie above the anions' bands, and narrow the gap greatly. Pr₂O₃'s measured optical gap is 3.9 eV (quoted by Boust et al., arXiv:2110.00400), while in our test HSE06 gave 5.3 with Pr's 4f shell frozen.", "The magnetic order is undecided, since the states that were compared may fill their orbitals differently.", "In its magnetic order, a distortion shifts atoms by up to 0.01 Å, which is averaged out in the structure that is given."]}, "run_times": {"this_property": ["Our DFT code, HSE06 single point with band energies (32 atoms, 3×3×3 k-mesh, bands at 5 k-points, spin-polarised): 57 min on 32 vCPUs (Intel Xeon)."]}}